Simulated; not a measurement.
{"formula": "La13Gd3O24", "space_group": "P1", "property": "band gap and magnetic moments under pressure", "method": {"name": "r²SCAN, from cells of slightly less and more volume with the shape and atoms relaxed, at 0 K", "program": "dft", "known_error": "In our tests of r²SCAN on nine mostly stiff crystals without moments, the gap's dE/d ln V was on average 1.0 eV from the measured one and its dE/dP 7 meV per GPa, though a soft crystal's error per GPa can be many times that, and those tests say nothing of a magnet's slopes."}, "notes": ["The remaining notes are on the crystal's structure and ground state.", "The gap in r²SCAN is typically 20 to 30% too narrow, by our tests.", "r²SCAN can choose the wrong magnetic order, or give one to a crystal that really has none."], "caution": "The crystal's structure or ground state is in some doubt; see the notes after the results.", "values": {"gap_slope_with_pressure_meV_per_GPa": 9.4, "gap_slope_with_log_volume_eV": -1.15, "least_direct_gap_slope_with_log_volume_eV": -1.56, "log_moment_slope_with_log_volume": 0.02, "hydrostatic_bulk_modulus_GPa": 123}, "structure": {"cell": {"a": 9.745, "b": 9.745, "c": 9.749, "alpha": 109.39, "beta": 109.36, "gamma": 109.35}, "sites": [["La", "1a", 0, 0, 0], ["La", "1a", 0.0005, 0.5007, 0.4927], ["La", "1a", 0.2488, 0.7742, 0.0276], ["La", "1a", 0.2489, 0.2748, 0.5248], ["La", "1a", 0.2789, 0.0292, 0.8045], ["La", "1a", 0.4693, 0.7459, 0.7748], ["La", "1a", 0.4973, 0.0503, 0.551], ["La", "1a", 0.5256, 0.3094, 0.2746], ["La", "1a", 0.7203, 0.5273, 0.7506], ["La", "1a", 0.7492, 0.776, 0.5222], ["La", "1a", 0.7522, 0.2866, 0.0269], ["La", "1a", 0.7782, 0.0241, 0.3004], ["La", "1a", 0.9761, 0.2516, 0.7779], ["Gd", "1a", 0.0293, 0.8047, 0.2744], ["Gd", "1a", 0.2201, 0.5291, 0.2443], ["Gd", "1a", 0.5002, 0.5598, 0.0589], ["O", "1a", 0.0102, 0.0403, 0.2595], ["O", "1a", 0.0168, 0.0185, 0.7565], ["O", "1a", 0.0198, 0.2902, 0.5615], ["O", "1a", 0.2115, 0.7495, 0.7576], ["O", "1a", 0.2297, 0.509, 0.9939], ["O", "1a", 0.2297, 0.0236, 0.5431], ["O", "1a", 0.2631, 0.5182, 0.4894], ["O", "1a", 0.2766, 0.0447, 0.0642], ["O", "1a", 0.282, 0.7966, 0.2931], ["O", "1a", 0.4762, 0.5417, 0.2919], ["O", "1a", 0.4799, 0.2653, 0.489], ["O", "1a", 0.4875, 0.5051, 0.8005], ["O", "1a", 0.5063, 0.3136, 0.0145], ["O", "1a", 0.5165, 0.8081, 0.0539], ["O", "1a", 0.5218, 0.0123, 0.788], ["O", "1a", 0.7129, 0.0063, 0.5111], ["O", "1a", 0.7232, 0.7881, 0.768], ["O", "1a", 0.7372, 0.2401, 0.2523], ["O", "1a", 0.762, 0.313, 0.7924], ["O", "1a", 0.7763, 0.7546, 0.2736], ["O", "1a", 0.7856, 0.5458, 0.5358], ["O", "1a", 0.9806, 0.7382, 0.0068], ["O", "1a", 0.9862, 0.5534, 0.2656], ["O", "1a", 1.0008, 0.2607, 0.0472]], "relaxed_in": "r²SCAN", "starting_structure": "a guess, made by putting other elements into another crystal's structure, and relaxing or resizing it with learned potentials"}, "ground_state": {"method": "r²SCAN", "program": "dft", "energy_above_hull_meV_per_atom": 10, "band_gap_eV": 3.95, "magnetic_order": "ferrimagnetic", "kind_of_order_is_decided_in_this_method": false}, "notes_on_the_results": {"notes": ["With 2% less and more volume (steps of 0.02 in ln V), and the shape and atoms relaxed, in the same magnetic order, the pressure changes by +2.56 and −2.34 GPa, which is a bulk modulus of 123 GPa. Each 1% of volume changes a by 0.34%, b by 0.34% and c by 0.34%, and the angles too.", "The r²SCAN gap changes by +21 meV when squeezed and by −25 meV when stretched, so dE/d ln V is −1.15 eV and dE/dP is 9.4 meV per GPa.", "The least direct gap changes by +28 meV when squeezed and by −34 meV when stretched, so its dE/d ln V is −1.56 eV and its dE/dP is 12.7 meV per GPa.", "The integral of the spin density's size, which is 0.53 μB per atom, changes by −0.04% when squeezed and by +0.03% when stretched, so d ln m/d ln V is 0.02. The net moment doesn't change.", "The remaining notes are on the crystal's structure and ground state.", "The magnetic order is undecided, since the lowest states are too close to rank with confidence."]}, "run_times": {"this_property": ["r²SCAN relaxation in a fixed cell, 9 runs (40 atoms, 4×4×4 k-mesh, spin-polarised): from 4.2 min (3 steps) to 7.6 min (4 steps) on 16 vCPUs (AMD EPYC), summing to 53 min.", "r²SCAN single point with band energies, 3 runs (40 atoms, 4×4×4 k-mesh, spin-polarised): from 4.5 min (bands at 85 k-points) to 4.7 min (bands at 84 k-points) on 16 vCPUs (AMD EPYC), summing to 14 min.", "Together these used 18 vCPU-hours."]}}